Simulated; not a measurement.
{"formula": "Ba2Ti4O9F2", "space_group": "C2/m", "property": "point defect", "of": {"defect": "La on Ba's site"}, "method": {"name": "HSE06 supercell at one k-point, with the atoms held where r²SCAN left them after a search in PBEsol, and corrected for its size", "program": "VASP 6.6.1, with our DFT code for the band gap and the permittivities, and pydefect 0.10.1 for the correction"}, "notes": ["Charges from +1 to −1 were calculated, in a supercell of 85 atoms whose images lie 10.4 Å apart. There, at one mean-value k-point, away from Γ, VASP relaxed ten defect structures with PBEsol, and then, with r²SCAN, the best at each charge that the defect held. A relaxation stops, often at its first step in the second functional, once it is predicted to gain under 4 meV more in the first or 8 meV in the second, and that gain is counted. One that runs out of steps may have up to 50 meV left. The size correction (after Kumagai and Oba) uses a static permittivity of 23 to 61 by axis.", "Only the nearest neighbours are listed, so longer bonds may be left out.", "In such a compound of Ti, HSE06's gap may be too wide as well as too narrow, and the levels' depths err with it.", "The remaining notes are on the crystal's structure and ground state.", "The gap in r²SCAN is typically 20 to 30% too narrow, by our tests."], "caution": "Some of these results are doubtful; see the notes after them.", "structure": {"cell": {"a": 14.779, "b": 3.906, "c": 10.372, "beta": 133.64}, "sites": [["Ba", "4i", 0.4267, 0, 0.1461], ["Ti", "4i", 0.1182, 0, 0.5467], ["Ti", "4i", 0.1665, 0, 0.2333], ["O", "2a", 0, 0, 0], ["O", "4i", 0.0618, 0, 0.6602], ["O", "4i", 0.1194, 0, 0.35], ["O", "4i", 0.3045, 0, 0.7565], ["O", "4i", 0.3536, 0, 0.4359], ["F", "4i", 0.2154, 0, 0.0759]], "relaxed_in": "r²SCAN", "starting_structure": "a guess, made by putting other elements into another crystal's structure, and relaxing or resizing it with learned potentials"}, "values": {"host_band_gap_eV": 4.11, "stable_charges": [1, 0], "further_charges_may_be_stable": true, "transition_levels": [{"charges": "+1/0", "above_valence_band_eV": null, "below_conduction_band_eV": null}]}, "ground_state": {"method": "r²SCAN", "program": "our DFT code", "energy_above_hull_meV_per_atom": 2, "magnetic_order": "none"}, "notes_on_the_results": {"notes": ["VASP then ran HSE06 on three of the defect's structures and on the perfect cell, with the atoms held. Those are the states that were stable in r²SCAN or might become so, with any other spin that lay lowest in PBEsol but that neither of the two could hold, and the hybrid hasn't tested any other charge. The valence-band top is the perfect cell's highest level, moved by r²SCAN's step from its k-point to the true top, and the gap of 4.1 eV is HSE06's by our DFT code.", "As the Fermi level rises through the gap, the defect's charge goes from +1 to 0. (+1/0) isn't settled: at a charge of 0, the study in r²SCAN, with self-interaction taken out, traps its electron, and the hybrid binds it less than that study does, and by under 0.6 eV if at all, on a structure from that study. It isn't known whether the defect can turn negative.", "Counting from the valence-band top, the study from r²SCAN's energies, in the same gap, has (+1/0) at 3.75 eV. That study's energy at a charge of 0 isn't plain r²SCAN's, whose self-interaction tends to spread a carrier. The trapped electron's energy is taken from its orbital, as calculated in the same structure without that carrier. Not all of that study's levels are settled.", "At a charge of +1, it has 5 O at 2.44 to 2.92 Å and 3 F at 2.45 to 2.48 Å, where Ba had 3 F at 2.62 to 2.67 Å and 8 O at 2.72 to 3.15 Å (of which 3 O are now 3.31 to 3.39 Å away), and lies 0.3 Å off the site.", "With self-interaction taken out, the study in r²SCAN traps an electron 0.36 eV from the conduction-band bottom, at a charge of 0. Methods can differ by half an eV or more on such a carrier, even on one structure.", "Where La has a partly filled d or f shell, its levels are less sure, since its structures and spins come from semilocal functionals, and a hybrid too can misplace such a shell. At a charge of −1 the extra electrons spread widely from each of the search's usual starting structures that settled in PBEsol, whose conduction band lies too low. A DX centre isn't ruled out.", "These further numbers aren't settled. A state at a charge of 0 isn't counted, since a carrier is bound less than in r²SCAN with its self-interaction taken out. If it is counted, then by HSE06's own states, at +1 and 0, (+1/0) lies 0.28 eV below the conduction-band bottom. The energy of so spread an electron depends on the cell. At its one k-point, the perfect crystal's lowest empty level lies 0.01 eV above the conduction-band bottom, and the electron gains up to 0.12 eV by exchange with itself.", "No starting structure put a second electron into the first one's distortion, so a state with two may lie lower than any here, which would deepen its level or add one."], "on_the_method": {"known_error": "Twenty donors' levels were 0.13 eV from measured ones on average, but the eight deeper than 0.1 eV were 0.3 off and the worst 1.2."}}, "run_times": {"this_property": ["Our DFT code, r²SCAN single point (17 atoms, 48 k-points): 12 s on 4 vCPUs (Intel Xeon).", "Our DFT code, HSE06 single point with band energies (17 atoms, 60 k-points, bands at 6 k-points): 3.1 min on 16 vCPUs (Intel Xeon).", "Our DFT code, r²SCAN single point with band energies (17 atoms, 81 k-points, bands at 4 k-points): 19 s on 4 vCPUs (AMD EPYC).", "Our DFT code, r²SCAN DFPT Γ-point phonons, permittivity and Born charges with their ground state (17 atoms, 48 k-points, further k-points of its own for the field's response): 38 s on 16 vCPUs (Intel Xeon).", "pydefect, finite-size charge corrections, 18 runs: 2 to 4 s each on 4 vCPUs, summing to 46 s.", "Its runs, timed or not, include those on the perfect crystal, and the semilocal search for the defect's structures."]}}